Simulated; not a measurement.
{"formula": "CrMnIrGe", "space_group": "F-43m", "property": "plasma frequency and Fermi velocity", "method": {"name": "r²SCAN", "program": "The DFT code and BoltzTraP2 26.3.1", "known_error": "In our tests on 28 metals, its plasma frequencies missed the measured ones by 13% in the median and were mostly too high, most of all in the magnets Fe and FeSn, at 1.7 and 2.6 times the measured."}, "notes": ["BoltzTraP2 interpolated the bands from 145 irreducible k-points. The sums over the Fermi surface are at 300 K, without spin–orbit coupling. The plasma frequency is Drude's, unscreened. All electrons are taken to have one mean free path λ, which isn't calculated. Correlations that make electrons heavier are left out.", "These are the figures of the magnetic order that is given, and can change much with that order.", "The remaining notes are on the crystal's structure and ground state.", "r²SCAN puts the magnetic metals Cr, Fe and Co too low in energy beside many of their compounds, so one that has been made can seem unstable, most of all where that element is among its competing phases.", "r²SCAN can give a metal moments that are too large, or that the real one lacks, and can choose the wrong order."], "values": {"plasma_frequency_eV": 2.55, "rms_fermi_velocity_1e5_m_per_s": 2.57, "resistivity_times_mean_free_path_1e-16_ohm_m2": 24.9, "spin_polarisation_of_current_percent": 37}, "structure": {"cell": {"a": 6.027}, "sites": [["Cr", "4a", 0, 0, 0], ["Mn", "4c", 0.25, 0.25, 0.25], ["Ir", "4b", 0.5, 0.5, 0.5], ["Ge", "4d", 0.75, 0.75, 0.75]], "relaxed_in": "r²SCAN", "starting_structure": "a calculated one from the Open Quantum Materials Database"}, "ground_state": {"method": "r²SCAN", "program": "dft", "energy_above_hull_meV_per_atom": 40, "magnetic_order": "ferrimagnetic"}, "notes_on_the_results": {"notes": ["The mean plasma frequency is 2.11 eV for the majority spin and 1.43 eV for the minority spin, which add in squares. In these sums the two spins have 0.08 and 0.43 states per eV and atom, with root-mean-square velocities of 5.31 and 1.57 × 10⁵ m/s. With one relaxation time, the current's spin polarisation is 37%, in favour of the majority spin.", "The remaining notes are on the crystal's structure and ground state.", "Spin–orbit coupling takes the ground state's density of states at the Fermi level from 0.53 to 0.41 per eV per atom."]}, "run_times": {"this_property": ["r²SCAN single point with band energies, 3 runs (4 atoms, 16×16×16 k-mesh, spin-polarised): from 25 s (bands at 56 k-points) to 39 s (bands at 320 k-points) on 4 vCPUs (AMD EPYC), summing to 89 s.", "BoltzTraP2, band interpolation and Boltzmann transport, 2 runs (4 atoms, 10 bands): 9 s (56 irreducible k-points) and 9 s (145 irreducible k-points) on 4 vCPUs (AMD EPYC).", "Together these used 7.1 vCPU-minutes."]}}